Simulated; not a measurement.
{"formula": "Y2ZrFe9", "space_group": "R-3m", "property": "magnetic ground state among collinear orders", "method": {"name": "r²SCAN", "program": "dft", "known_error": "On metals of V to Ni other than oxides and halides in our tests, it told rightly whether a magnet has a net moment or is an antiferromagnet in 82 of 96, made strong magnets' net moments 14% too large on average, and gave moments to 13 of 22 that have no magnetic order. Its competing phases and elements may have used any of our builds. Put on one zero, their energies agreed within 0.13 meV per atom in nine of ten, but about one magnetic run in fifty ended in another state."}, "notes": ["The moments are spins alone, and a site's is that within a sphere whose radius is about 0.4 of its atom's shortest bond.", "A label such as Fe1 counts that element's sites, in the structure's order.", "Moments that are too large can reverse the polarisation's sign, as they do in iron.", "r²SCAN puts the magnetic metals Cr, Fe and Co too low in energy beside many of their compounds, so one that has been made can seem unstable, most of all where that element is among its competing phases.", "In our tests r²SCAN made most magnetic metals' net moments too large, a few by over half. A weak moment can be several times too large, and even a large one may not be real."], "caution": "Some of these results are doubtful; see the notes after them.", "structure": {"cell": {"a": 5.093, "c": 24.447}, "sites": [["Y", "6c", 0, 0, 0.1415], ["Zr", "3a", 0, 0, 0], ["Fe", "3b", 0, 0, 0.5], ["Fe", "6c", 0, 0, 0.3326], ["Fe", "18h", 0.1659, 0.8341, 0.4133]], "relaxed_in": "r²SCAN", "starting_structure": "a calculated one from the Alexandria database"}, "values": {"magnetic_order": "ferrimagnetic", "kind_of_order_is_decided_in_this_method": true, "net_moment_μB_per_formula_unit": 18.91, "magnetisation_T": 1.2, "site_moments_μB": {"Y": -0.49, "Zr": -0.79, "Fe1": 2.54, "Fe2": 2.65, "Fe3": 2.64}, "spin_polarisation_at_fermi_level_percent": -50, "list_of_orders": [{"order": "parallel spins on Fe1, Fe2 and Fe3 with Zr opposed", "energy_meV_per_magnetic_atom": 0}, {"order": "spins opposed in none of the Fe2–Fe3 pairs at 2.44 Å, none at 2.46 Å and all of the Fe1–Fe3 pairs at 2.58 Å", "energy_meV_per_magnetic_atom": 103}, {"order": "spins opposed in none of the Fe2–Fe3 pairs at 2.44 Å, all at 2.46 Å and none of the Fe1–Fe3 pairs at 2.58 Å", "energy_meV_per_magnetic_atom": 128}, {"order": "spins opposed in all of the Fe2–Fe3 pairs at 2.44 Å, none at 2.46 Å and none of the Fe1–Fe3 pairs at 2.58 Å", "energy_meV_per_magnetic_atom": 138}]}, "ground_state": {"method": "r²SCAN", "program": "dft", "energy_above_hull_meV_per_atom": 77}, "notes_on_the_results": {"notes": ["By their coarse meshes of k-points, the list's energies can be several meV off.", "The polarisation is averaged over about 0.1 eV, and is negative since it favours the minority spin.", "This is the lowest state found from 15 collinear starts. The list's distances and energies, per Fe, are from rougher runs with fewer k-points, on the structure relaxed from parallel spins. The list leaves out further states, from +190 up."]}}